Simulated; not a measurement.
{"formula": "Rb2ZrAt6", "space_group": "Fm-3m", "property": "effective masses", "method": {"name": "r²SCAN+rVV10 without spin–orbit coupling or phonons, as the bare bands' conductivity masses, averaged over each edge's carriers at 300 K", "program": "The DFT code and BoltzTraP2 26.3.1", "known_error": "Without spin–orbit coupling, masses in compounds of Tl, Pb, Bi, Po or At can be far off, and in our tests on two lead chalcogenides were about four times the measured ones or more."}, "notes": ["The distance to the next band is the least at one k-point, among the states within 0.1 eV of the edge.", "Spin–orbit coupling on its heavy atoms can change the masses markedly.", "Spin–orbit coupling splits a degenerate valence top, and in our tests on nine cubic crystals made the holes' density-of-states mass 1.8 times lighter.", "The remaining notes are on the crystal's structure and ground state.", "Nearly all the compounds of At from which the hull is built are copies of like elements' compounds, so a missing competing phase is likelier than usual.", "Spin–orbit coupling, left out unless a result names it, is strong in At. In our r²SCAN tests it raised four astatides' formation energies by 0.2 eV per At atom, lowered KAtF₄'s by as much, and narrowed the astatides' gaps by up to 0.9 eV.", "The gap in r²SCAN+rVV10 is typically 20 to 30% too narrow, by our tests.", "With spin–orbit coupling a gap in r²SCAN+rVV10 is usually too narrow, so it needn't be nearer the real one than the gap without."], "values": {"electron_mass_mₑ": 1.2, "electron_density_of_states_mass_mₑ": 5.3, "effective_density_of_conduction_states_at_300_K_per_cm3": 3e+20, "conduction_bottom_at": "X", "distance_to_the_next_conduction_band_eV": 0.0, "hole_mass_mₑ": 0.89, "hole_density_of_states_mass_mₑ": 3.6, "effective_density_of_valence_states_at_300_K_per_cm3": 1.7e+20, "valence_top_at": "Γ", "distance_to_the_next_valence_band_eV": 0.0}, "structure": {"cell": {"a": 11.788}, "sites": [["Rb", "8c", 0.25, 0.25, 0.25], ["Zr", "4a", 0, 0, 0], ["At", "24e", 0.2508, 0, 0]], "relaxed_in": "r²SCAN+rVV10", "starting_structure": "a guess, made by putting other elements into another crystal's structure, with its cell estimated from like compounds, by learned potentials and a fit to DFT's volumes"}, "ground_state": {"method": "r²SCAN+rVV10", "program": "dft", "energy_above_hull_meV_per_atom": 0, "magnetic_order": "none"}, "notes_on_the_results": {"notes": ["Three bands meet at the valence top, to within 5 meV."]}, "run_times": {"this_property": ["r²SCAN+rVV10 single point with band energies, 3 runs (9 atoms, 3×3×3 k-mesh): from 22 s (bands at 1 k-point) to 44 s (bands at 32 k-points) on 4 vCPUs (Intel Xeon), summing to 1.7 min.", "r²SCAN+rVV10 single point with band energies, 4 runs (9 atoms, 3×3×3 k-mesh): from 23 s (bands at 61 k-points) to 78 s (bands at 320 k-points) on 16 vCPUs (Intel Xeon), summing to 3.9 min.", "BoltzTraP2, band interpolation and Boltzmann transport (9 atoms, 9 bands, 268 irreducible k-points): 7 s on 4 vCPUs (Intel Xeon).", "Together these used 69 vCPU-minutes."]}}